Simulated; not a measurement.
{"formula": "MgH2Se2O8", "space_group": "P2_1/c", "property": "surface energy and band edges", "of": {"face": "(0 1 1)", "termination": "O (out of HO), with half a plane of O at 0.85 Å, Se at 1.36 Å, H at 1.53 Å, H (out of HO) at 1.65 Å and 2 O at 1.80 Å beneath it as cut"}, "method": {"name": "r²SCAN on a slab, with HSE06 for the band edges that are marked so", "program": "dft", "known_error": "In our tests on ten faces, ionisation energies were on average 0.4 eV off in HSE06 and 0.8 in r²SCAN, and up to 1.1 and 1.7 too low (MgO), and seven faces' affinities 0.3 and 0.4 eV off on average, and up to 0.9 and 1.2; the surface energy is untested."}, "notes": ["The band edges are the crystal's own, and leave out the face's states in the gap.", "The cut isn't flat, but goes round some atoms.", "The slab is bare and stoichiometric. A learned potential (PET-OMat) chose its cut and starting positions, from which r²SCAN relaxed it, with its middle held. A reconstruction may have been missed.", "The remaining notes are on the crystal's structure and ground state.", "The gap in r²SCAN is typically 20 to 30% too narrow, by our tests."], "caution": "Some of these results are doubtful; see the notes after them.", "values": {"surface_energy_J_per_m2": 0.26, "ionisation_energy_eV": 9.01, "electron_affinity_eV": 4.6, "ionisation_energy_hse06_eV": 9.94, "electron_affinity_hse06_eV": 4.18, "gap_at_face_eV": 3.9, "filled_surface_states_above_valence_top_eV": 0.51, "tensile_surface_stress_averaged_over_directions_N_per_m": 0.4, "outer_atoms_move_out_from_slab_middle_A": {"O": -0.48}}, "structure": {"cell": {"a": 5.096, "b": 8.629, "c": 8.284, "beta": 118.62}, "sites": [["Mg", "2a", 0, 0, 0], ["H", "4e", 0.4318, 0.0111, 0.6408], ["Se", "4e", 0.3322, 0.6819, 0.2806], ["O", "4e", 0.0505, 0.6295, 0.3068], ["O", "4e", 0.3067, 0.6366, 0.7183], ["O", "4e", 0.3118, 0.5856, 0.0928], ["O", "4e", 0.3458, 0.1468, 0.0419]], "relaxed_in": "r²SCAN", "starting_structure": "a measured one from the Crystallography Open Database", "slab": {"atoms": 78, "thickness_A": 16.7, "surface_cell": {"a": 5.1, "b": 11.34, "gamma": 84.3}}}, "ground_state": {"method": "r²SCAN", "program": "dft", "energy_above_hull_meV_per_atom": 9, "magnetic_order": "none"}, "notes_on_the_results": {"notes": ["Relaxing moves H atoms by up to 1.3 Å, so the values are of a face that has rearranged, and may no longer end as it was cut.", "The cut breaks 3.5 Mg–O (2.10 Å) bonds per nm², besides 3.5 H···O (1.68 Å) hydrogen bonds, for the two new faces together."]}, "run_times": {"this_property": ["The learned potential PET-OMat, first guess at the structure, which DFT may not use (26 atoms): 15 s on 4 vCPUs (AMD EPYC).", "The learned potential PET-OMat, screening and relaxations of candidate slabs, 3 runs (at most 128 atoms): from 2.8 min (1 face) to 11 min (13 faces) on 16 vCPUs, summing to 19 min.", "r²SCAN relaxation in a fixed cell, 8 runs (cell with vacuum): from 32 s (52 atoms, 8 k-points, 9 steps) to 1.7 min (156 atoms, 4 k-points, 10 steps) on 16 vCPUs (AMD EPYC), summing to 7.2 min.", "r²SCAN single point, 12 runs: from 12 s (52 atoms, 24 k-points) to 56 s (156 atoms, 6 k-points, cell with vacuum) on 16 vCPUs (AMD EPYC), summing to 4.9 min.", "r²SCAN single point, 4 runs: from 13 s (26 atoms, 36 k-points) to 36 s (52 atoms, 6 k-points, cell with vacuum) on 4 vCPUs (AMD EPYC), summing to 89 s.", "r²SCAN single point with band energies, 4 runs (cell with vacuum): from 60 s (78 atoms, 8 k-points, bands at 22 k-points) to 3.1 min (156 atoms, 6 k-points, bands at 17 k-points) on 16 vCPUs, summing to 6.5 min.", "r²SCAN single point with band energies, 2 runs (26 atoms, bands at 1 k-point): 12 s (20 k-points) and 12 s (24 k-points) on 4 vCPUs (AMD EPYC).", "HSE06 single point, 5 runs: from 15 s (26 atoms, 20 k-points) to 2.9 min (104 atoms, 4 k-points, cell with vacuum) on 16 vCPUs (AMD EPYC), summing to 6.8 min.", "Together these used 12 vCPU-hours.", "These runs were for 4 cuts of its faces together."]}}